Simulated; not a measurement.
{"formula": "Ba2FePtO6", "space_group": "Fm-3m", "property": "magnetic moments under pressure", "method": {"name": "r²SCAN+U (U = 2.5 eV on Fe), from cells of slightly less and more volume with the shape and atoms relaxed, at 0 K", "program": "dft", "known_error": "In our tests of r²SCAN on three strongly magnetic metals, the net moment's fall with pressure was within 12% of the measured one in two of them, but three times too small in YFe₂, and in 29 crystals whose d ln m/d ln V was 1 or more, another meta-GGA found no magnetic order in half, and typically differed by a factor of two in the rest."}, "notes": ["The values leave out spin–orbit coupling.", "The remaining notes are on the crystal's structure and ground state.", "The magnetic orders were compared without spin–orbit coupling, which is strong on Pt, and can change which is lowest.", "r²SCAN+U can choose the wrong magnetic order, or give one to a crystal that really has none."], "caution": "The crystal's structure or ground state is in some doubt; see the notes after the results.", "values": {"log_moment_slope_with_log_volume": 0.03, "hydrostatic_bulk_modulus_GPa": 162}, "structure": {"cell": {"a": 8.051}, "sites": [["Ba", "8c", 0.25, 0.25, 0.25], ["Fe", "4a", 0, 0, 0], ["Pt", "4b", 0.5, 0.5, 0.5], ["O", "24e", 0.2515, 0, 0]], "relaxed_in": "r²SCAN+U (U = 2.5 eV on Fe)", "starting_structure": "a calculated one from the Alexandria database"}, "ground_state": {"method": "r²SCAN+U", "program": "dft", "energy_above_hull_meV_per_atom": 18, "magnetic_order": "ferromagnetic"}, "notes_on_the_results": {"notes": ["With 2% less and more volume (steps of 0.02 in ln V), and the shape and atoms relaxed, in the same magnetic order, the pressure changes by +3.39 and −3.09 GPa, which is a bulk modulus of 162 GPa.", "The integral of the spin density's size, which is 0.61 μB per atom, changes by −0.05% when squeezed and by +0.05% when stretched, so d ln m/d ln V is 0.03. The net moment doesn't change.", "The remaining notes are on the crystal's structure and ground state.", "Another structure of this formula, one from Alexandria in space group R-3m, lies 8 meV per atom below the crystal.", "The Pt ions lie on a symmetry axis and, by a rough count from the net moment, may have their d level partly filled. Uniform strains that split it led to no clearly lower state, but no run started from a Jahn–Teller distortion that alternates from ion to ion. So r²SCAN+U could have missed a gap that needs such a distortion, or an order of the orbitals or charges.", "The crystal comes out as a metal with its U, which suits insulators: a U favours moments, and an order of charges or orbitals that would open a gap can be missed."]}, "run_times": {"this_property": ["r²SCAN+U relaxation in a fixed cell, 3 runs (10 atoms, 9×9×9 k-mesh, spin-polarised): from 10 s (1 step) to 17 s (3 steps) on 16 vCPUs (AMD EPYC), summing to 41 s."]}}